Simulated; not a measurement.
{"material": "amorphous Ti₆₆Ga₃₄ oxide", "family": "optical oxide films and glasses", "design": {"base": "Ti", "second": "Ga", "second_percent": 34, "third": null, "third_percent": 0, "fourth": null, "fourth_percent": 0}, "nominal_atomic_percent": {"Ga": 12.01, "O": 64.66, "Ti": 23.32}, "method": "One cell of this glass, which learned potentials quenched from the melt and DFT then relaxed. One cell's values scatter about the glass's. Springs kept the hot anions from pairing. So fast a quench leaves more disorder than a real glass has, and the composition may really crystallise or unmix. VASP then calculated the cells in r²SCAN+rVV10 at one k-point, without spin. A cell counts as relaxed if no force is over 0.15 eV/Å. A learned potential proposes how the ions follow a strain or a field, and directions in which it slides are pinned. That can leave one cell's modulus a fifth too high. The moduli are Voigt's averages, an upper bound. Neighbours are counted within 1.32 times the cation's usual distance to its three nearest anions, and their means are over the cations. The mean bond length averages each kind of bond's median. The formation energy is from the elements' crystals and molecules, whose runs had their own cutoff and k-meshes, with no correction. The electrons' responses are plain r²SCAN's. The spectrum is of independent electrons on a finer mesh, with the empty bands raised by HSE06's shift. Tauc's line is fitted where α is 30,000 to 200,000 per cm, and no gap is given where it ends well below the cells' lowest transitions. The index is at 633 nm, from ε∞ in a finite field, with that spectrum's dispersion.", "check_against_measurements": {"summary": "Against measurements on dense films and bulk glasses of oxides and oxynitrides, this method's mean error, and its root-mean-square error in a change, were: density 1% low and 5% (45 cases); Young's modulus 18% low and 21% (29 cases); index 1% high and 3% (34 cases); dielectric constant κ 3% low and 37% (76 cases); Tauc gap 13% low and 23% (31 cases, and 1 with no value). Over amorphous materials of all sorts, they were 1% high and 2% for 50 bond lengths, and 1% high and 13% for 53 coordination numbers. No formation energy or thermal conductivity was compared.", "properties": {"density": {"bar": "met", "least_change_taken_as_resolved": "12%"}, "Young's modulus": {"bar": "missed, with an error in a change of 21% (23% among films), against a bar of 11% and 64% for predicting no change", "least_change_taken_as_resolved": "26%"}, "refractive index": {"bar": "missed, with an error in a change of 4.1% among films, against a bar of 3.5% and 19% for predicting no change", "least_change_taken_as_resolved": "7%"}, "dielectric constant κ": {"bar": "missed, with an error in a change of 37% (45% among films), against a bar of 15% and 90% for predicting no change", "least_change_taken_as_resolved": "57%"}, "Tauc gap": {"bar": "missed, with an error in a change of 23%, against a bar of 9% and 39% for predicting no change", "least_change_taken_as_resolved": "26%"}, "mean bond length": {"bar": "missed, with an error in a change of 2.7% among films, against a bar of 2% and 22% for predicting no change", "least_change_taken_as_resolved": "4%"}, "mean coordination number": {"bar": "missed, with an error in a change of 13% (15% among films), against a bar of 10% and 69% for predicting no change", "least_change_taken_as_resolved": "17%"}}}, "atoms_in_the_cell": {"Ga": 12, "O": 64, "Ti": 23}, "density_g_per_cm3": 4.324, "youngs_modulus_gpa": 123.568, "mean_coordination": 5.286, "mean_bond_length_angstrom": 1.925, "formation_energy_ev_per_atom": -2.892, "static_dielectric_constant": 20.795, "refractive_index": 2.216, "tauc_gap_ev": 4.177, "bulk_modulus_gpa": 89.434, "shear_modulus_gpa": 48.66, "electronic_dielectric_constant": 4.668, "hse06_gap_between_levels_at_gamma_ev": 4.169, "failures": [], "structure_from_the_learned_potential": {"cubic_cell_side_angstrom": 10.457, "positions_angstrom": {"Ga": [[7.808, 7.425, 5.03], [7.672, 4.085, 5.523], [3.079, 5.039, 2.09], [3.374, 2.641, 10.302], [9.722, 2.331, 6.906], [3.733, 1.872, 2.773], [1.723, 7.986, 1.146], [2.498, 6.146, 6.603], [5.187, 7.783, 6.661], [5.47, 5.242, 0.274], [1.825, 6.092, 9.43], [9.33, 9.572, 7.275]], "O": [[9.376, 5.308, 1.66], [2.231, 4.857, 5.281], [3.818, 3.607, 3.247], [3.898, 2.872, 8.609], [0.374, 9.741, 8.422], [5.651, 8.345, 8.373], [4.21, 8.984, 4.374], [4.34, 1.561, 0.977], [5.701, 0.841, 8.32], [9.217, 4.189, 6.977], [3.889, 4.292, 0.56], [10.05, 0.933, 3.246], [7.611, 0.172, 4.073], [7.101, 6.723, 3.313], [9.806, 2.7, 1.524], [7.446, 1.765, 1.98], [1.93, 7.532, 5.507], [5.995, 4.904, 9.011], [2.875, 0.229, 8.972], [8.99, 8.22, 3.802], [4.243, 3.571, 6.052], [7.132, 0.639, 10.384], [8.612, 5.972, 8.661], [6.41, 8.504, 5.498], [2.588, 7.939, 9.688], [7.628, 10.304, 7.218], [3.162, 5.469, 8.256], [8.117, 2.19, 5.575], [5.123, 0.751, 3.086], [6.508, 3.524, 7.109], [5.137, 9.677, 10.363], [8.158, 3.786, 10.202], [10.273, 5.93, 5.058], [1.069, 9.892, 0.988], [0.869, 7.422, 2.748], [6.252, 4.427, 4.304], [5.545, 0.909, 5.694], [0.031, 7.618, 10.448], [7.836, 7.105, 0.762], [4.507, 6.145, 6.181], [2.358, 0.533, 6.0], [6.193, 9.1, 2.331], [1.706, 2.536, 0.674], [1.334, 4.388, 2.77], [8.884, 9.459, 1.336], [8.674, 3.827, 3.8], [6.514, 4.464, 1.564], [0.844, 6.319, 7.704], [3.967, 6.153, 3.314], [2.026, 1.282, 3.09], [0.815, 2.208, 8.013], [8.299, 2.21, 8.317], [9.89, 0.954, 10.379], [9.322, 7.954, 6.397], [7.762, 5.917, 6.055], [5.029, 6.869, 0.914], [3.571, 8.745, 7.107], [2.021, 6.053, 0.876], [8.46, 9.069, 9.145], [1.109, 9.505, 4.42], [3.281, 8.613, 1.915], [0.302, 4.914, 9.936], [10.198, 0.516, 6.264], [0.441, 2.706, 5.218]], "Ti": [[7.602, 5.028, 2.757], [7.773, 4.144, 8.472], [4.488, 4.687, 4.666], [0.717, 1.148, 1.542], [4.59, 4.217, 7.731], [8.404, 2.026, 0.265], [3.784, 9.114, 9.059], [1.527, 0.646, 7.767], [0.904, 0.89, 4.69], [2.788, 9.176, 5.413], [6.687, 9.837, 8.912], [0.355, 4.194, 1.151], [5.788, 0.349, 1.237], [9.233, 6.271, 10.43], [7.895, 8.283, 2.189], [0.32, 7.751, 4.308], [5.889, 10.165, 4.463], [0.715, 4.393, 4.514], [9.598, 6.145, 7.01], [6.72, 1.505, 7.011], [8.409, 1.724, 3.584], [4.658, 7.717, 2.432], [9.904, 9.501, 10.216]]}}, "structure_relaxed_by_dft": {"cubic_cell_side_angstrom": 10.438, "positions_angstrom": {"Ga": [[7.801, 7.416, 5.016], [7.652, 4.072, 5.507], [3.076, 5.029, 2.088], [3.363, 2.629, 10.256], [9.704, 2.314, 6.894], [3.732, 1.868, 2.752], [1.714, 7.975, 1.132], [2.494, 6.131, 6.602], [5.203, 7.744, 6.678], [5.462, 5.246, 0.266], [1.814, 6.075, 9.407], [9.321, 9.551, 7.269]], "O": [[9.355, 5.319, 1.653], [2.235, 4.842, 5.271], [3.815, 3.604, 3.234], [3.926, 2.863, 8.573], [0.393, 9.72, 8.422], [5.65, 8.311, 8.391], [4.204, 8.97, 4.365], [4.336, 1.556, 0.961], [5.666, 0.798, 8.293], [9.205, 4.182, 6.961], [3.887, 4.282, 0.552], [10.037, 0.93, 3.239], [7.613, 0.138, 4.057], [7.08, 6.71, 3.302], [9.798, 2.72, 1.527], [7.439, 1.777, 1.991], [1.932, 7.519, 5.503], [5.997, 4.915, 8.98], [2.882, 0.243, 8.98], [8.988, 8.193, 3.773], [4.248, 3.549, 6.024], [7.102, 0.65, 10.363], [8.588, 5.98, 8.628], [6.397, 8.487, 5.493], [2.58, 7.915, 9.679], [7.61, 10.285, 7.205], [3.166, 5.445, 8.25], [8.085, 2.174, 5.552], [5.126, 0.755, 3.081], [6.495, 3.519, 7.087], [5.115, 9.646, 10.361], [8.154, 3.791, 10.177], [10.254, 5.919, 5.049], [1.057, 9.884, 0.972], [0.889, 7.402, 2.749], [6.24, 4.423, 4.282], [5.53, 0.903, 5.675], [0.015, 7.609, 0.007], [7.787, 7.094, 0.75], [4.511, 6.111, 6.18], [2.362, 0.532, 6.0], [6.172, 9.082, 2.336], [1.702, 2.537, 0.666], [1.332, 4.374, 2.778], [8.843, 9.459, 1.331], [8.674, 3.827, 3.797], [6.513, 4.449, 1.548], [0.842, 6.316, 7.683], [3.946, 6.156, 3.322], [2.019, 1.29, 3.086], [0.828, 2.203, 8.01], [8.269, 2.206, 8.27], [9.85, 0.964, 10.367], [9.312, 7.939, 6.362], [7.74, 5.907, 6.048], [5.002, 6.869, 0.921], [3.583, 8.726, 7.109], [1.975, 6.003, 0.882], [8.458, 9.045, 9.107], [1.115, 9.49, 4.422], [3.262, 8.616, 1.919], [0.274, 4.918, 9.897], [10.179, 0.512, 6.257], [0.439, 2.695, 5.217]], "Ti": [[7.59, 5.015, 2.756], [7.76, 4.145, 8.449], [4.473, 4.676, 4.65], [0.702, 1.175, 1.538], [4.6, 4.211, 7.694], [8.372, 2.042, 0.305], [3.787, 9.1, 9.059], [1.541, 0.642, 7.765], [0.919, 0.894, 4.676], [2.789, 9.16, 5.414], [6.692, 9.806, 8.895], [0.364, 4.229, 1.142], [5.77, 0.336, 1.232], [9.189, 6.271, 10.399], [7.873, 8.266, 2.183], [0.33, 7.735, 4.305], [5.88, 10.137, 4.452], [0.712, 4.383, 4.508], [9.579, 6.131, 6.985], [6.69, 1.495, 7.003], [8.393, 1.705, 3.6], [4.637, 7.715, 2.442], [9.894, 9.503, 10.212]]}}, "run_times": ["melt and quench on the learned potential PET-MAD-S 1.6 (with VASP's single points, to correct its pressure), 6 runs (99 to 102 atoms): 6,420 to 7,849 s each on 4 vCPUs (AMD EPYC).", "r²SCAN+rVV10 relaxation in VASP, 6 runs (99 to 102 atoms): 521 to 1,984 s each on 16 vCPUs (AMD EPYC, Intel Xeon).", "r²SCAN response to a field in VASP, 4 runs (99 to 102 atoms): 1,082 to 2,338 s each on 16 vCPUs (AMD EPYC, Intel Xeon).", "r²SCAN+rVV10 force constants in VASP, 4 runs (99 to 102 atoms): 1,449 to 1,934 s each on 16 vCPUs (AMD EPYC).", "r²SCAN+rVV10 elastic constants in VASP, 6 runs (99 to 102 atoms): 1,575 to 4,226 s each on 16 vCPUs (AMD EPYC).", "HSE06 levels in VASP, 4 runs (99 to 102 atoms): 199 to 233 s each on 16 vCPUs (AMD EPYC, Intel Xeon).", "r²SCAN optical spectrum in VASP, 4 runs (99 to 102 atoms): 656 to 1,085 s each on 16 vCPUs (AMD EPYC, Intel Xeon)."]}